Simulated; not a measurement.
{"formula": "Rh5Si2B", "space_group": "Pbam", "property": "relaxed structure and formation energy", "method": {"name": "r²SCAN", "program": "dft", "known_error": "On alloys and other crystals with few anions or none in our tests, it missed measured formation enthalpies by 0.05 eV per atom and volumes by 1.5% on average. Its competing phases and elements may have used any of our builds. Put on one zero, their energies agreed within 0.13 meV per atom in nine of ten, but about one magnetic run in fifty ended in another state."}, "notes": ["A learned potential took the relaxation's first steps, and DFT finished it. No distortion of lower symmetry was looked for, except any that an order of spins or orbitals brings, so the crystal may be unstable against one.", "The hull is built from a list of measured and predicted phases of these elements, in the same method. Most of those were relaxed by a learned potential and then loosely by DFT, which in a few left the potential's cell as it was.", "In our tests the cohesive energies of 22 transition metals missed by 0.4 eV per atom on average, and a compound carries its elements' errors in proportion.", "The states at the Fermi level are averaged over about 0.1 eV.", "A label such as Rh1 counts that element's sites, in the structure's order.", "Our list of phases has no other structure of this formula, so none was compared."], "structure": {"cell": {"a": 5.902, "b": 9.232, "c": 3.677}, "sites": [["Rh", "2a", 0, 0, 0], ["Rh", "4g", 0.1437, 0.2999, 0], ["Rh", "4h", 0.1766, 0.5881, 0.5], ["Si", "4h", 0.0683, 0.833, 0.5], ["B", "2c", 0, 0.5, 0]], "relaxed_in": "r²SCAN", "before_relaxation": {"source": "a calculated one from the Alexandria database", "space_group": "Pbam", "cell": {"a": 5.947, "b": 9.319, "c": 3.709}, "sites": [["Rh", "2a", 0, 0, 0], ["Rh", "4g", 0.1438, 0.2996, 0], ["Rh", "4h", 0.1766, 0.588, 0.5], ["Si", "4h", 0.0695, 0.8335, 0.5], ["B", "2c", 0, 0.5, 0]]}}, "values": {"formation_energy_eV_per_atom": -0.623, "energy_above_hull_meV_per_atom": 48, "cohesive_energy_eV_per_atom": 5.96, "band_gap_eV": 0.0, "states_at_fermi_level_per_eV_per_atom": 0.38, "unenhanced_sommerfeld_coefficient_mJ_per_K2_per_mol_of_atoms": 0.9, "density_g_per_cm3": 9.64, "volume_Å3_per_atom": 12.52, "magnetic_order": "none", "dimensions_of_bonding": 3, "is_polar": false, "nearest_neighbours_Å": {"Rh–B": 2.03, "Rh–Si": 2.35}, "neighbours": {"Rh1": "4 Si at 2.43 Å, 8 Rh (4 at 2.77, 2 at 2.80 and 2 at 2.90 Å) and 2 B at 2.95 Å", "Rh2": "1 B at 2.03 Å, 4 Si (2 at 2.52 and 2 at 2.54 Å) and 8 Rh at 2.80 to 3.09 Å", "Rh3": "2 B at 2.26 Å, 3 Si (1 at 2.35, 1 at 2.42 and 1 at 2.80 Å) and 7 Rh at 2.64 to 2.89 Å", "Si": "9 Rh at 2.35 to 2.80 Å", "B": "8 Rh (2 at 2.03, 4 at 2.26 and 2 at 2.95 Å)"}, "shortest_distances_of_other_pairs_Å": {"Si–Si": 3.19}, "lowest_mixture_of_other_formulas": [{"formula": "Rh2Si", "space_group": "Pnma", "share_of_atoms": 0.562, "formation_energy_eV_per_atom": -0.748, "structure_is_from": "the Materials Project"}, {"formula": "Rh5B4", "space_group": "P6_3/mmc", "share_of_atoms": 0.281, "formation_energy_eV_per_atom": -0.413, "structure_is_from": "the Materials Project"}, {"formula": "Rh3Si2", "space_group": "P-3m1", "share_of_atoms": 0.156, "formation_energy_eV_per_atom": -0.858, "structure_is_from": "the Materials Project"}], "energy_above_that_mixture_meV_per_atom": 48}, "notes_on_the_results": {"notes": ["The formation energy is relative to fcc Rh, diamond Si and α-rhombohedral B.", "No lower state came from starting with parallel spins."]}, "run_times": {"relaxation_and_ground_state": ["The learned potential PET-MAD, first guess at the structure, which DFT may not use (16 atoms): 10 s on 4 vCPUs (Intel Xeon).", "r²SCAN single point, 2 runs (16 atoms): 10 s (168 k-points, light settings) and 29 s (48 k-points, spin-polarised) on 4 vCPUs.", "r²SCAN single point, 3 runs (16 atoms): from 7 s to 9 s (both of those: 168 k-points, spin-polarised, light settings) on 16 vCPUs, summing to 25 s.", "r²SCAN relaxation (16 atoms, 192 k-points, 7 steps): 23 s on 16 vCPUs (Intel Xeon).", "r²SCAN single point with band energies (16 atoms, 240 k-points, bands at 219 k-points): 12 s on 16 vCPUs (AMD EPYC).", "Together these used 19 vCPU-minutes."]}}